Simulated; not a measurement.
{"material": "amorphous B₇₆N₂₄ at 2.865 g/cm³", "family": "covalent amorphous films", "design": {"base": "B", "second": "N", "second_percent": 24, "third": null, "third_percent": 0, "fourth": null, "fourth_percent": 0, "packing": 97}, "nominal_atomic_percent": {"B": 76.0, "N": 24.0}, "method": "One cell of this glass, which learned potentials quenched from the melt and DFT then relaxed. One cell's values scatter about the glass's. Springs hindered gas molecules from forming while it was hot, and where there is Si they also hinder any O from bonding to C or H. The density is an input. So fast a quench leaves far more dangling bonds than a real film has, and the composition may really crystallise or unmix. VASP then calculated the cells in r²SCAN+rVV10 at one k-point, without spin. A cell counts as relaxed if no force is over 0.15 eV/Å. A learned potential proposes how the ions follow a strain or a field, and directions in which it slides are pinned. That can leave one cell's modulus a fifth too high. The moduli are Voigt's averages, an upper bound. Neighbours are counted within 0.4 Å of the sum of their covalent radii but not across four-membered rings, and their means are over the atoms other than hydrogen. The mean bond length averages each kind of bond's median, and leaves out bonds to hydrogen. The formation energy is from the elements' crystals and molecules, whose runs had their own cutoff and k-meshes, with no correction. The electrons' responses are plain r²SCAN's. The spectrum is of independent electrons on a finer mesh, with the empty bands raised by HSE06's shift. The index is at 633 nm, from ε∞ in a finite field, with that spectrum's dispersion. A defect's absorption can pull a cell's index below √ε∞.", "check_against_measurements": {"summary": "Against measurements on deposited films, at their measured densities, this method's mean error, and its root-mean-square error in a change, were: Young's modulus 15% high and 31% (9 cases, and 4 with no value); index 31% high and 76% (10 cases, and 7 with no value); dielectric constant κ 4% low and 23% (13 cases, and 1 with no value). Over amorphous materials of all sorts, they were 1% high and 2% for 50 bond lengths, and 1% high and 13% for 53 coordination numbers. The index did no better than predicting no change. No formation energy or thermal conductivity was compared.", "properties": {"Young's modulus": {"bar": "missed, with an error in a change of 31%, against a bar of 22% and 143% for predicting no change", "least_change_taken_as_resolved": "37%"}, "dielectric constant κ": {"bar": "missed, with an error in a change of 23%, against a bar of 15% and 40% for predicting no change", "least_change_taken_as_resolved": "27%"}, "mean bond length": {"bar": "missed, with an error in a change of 2.7% among films, against a bar of 2% and 22% for predicting no change", "least_change_taken_as_resolved": "4%"}, "mean coordination number": {"bar": "missed, with an error in a change of 13% (15% among films), against a bar of 10% and 69% for predicting no change", "least_change_taken_as_resolved": "17%"}}, "failed": {"refractive index": "an error in a change of 76%, against a bar of 3.5% and 18% for predicting no change"}}, "atoms_in_the_cell": {"B": 76, "N": 24}, "density_g_per_cm3": 2.865, "youngs_modulus_gpa": 484.136, "mean_coordination": 4.9, "mean_bond_length_angstrom": 1.69, "formation_energy_ev_per_atom": -0.203, "pressure_gpa": 8.274, "bulk_modulus_gpa": 293.86, "shear_modulus_gpa": 197.54, "hse06_gap_between_levels_at_gamma_ev": 0.952, "failures": ["It gave no response to a field. Its ε∞ was very uneven or far too large, as a level in the gap can make it, and is left out."], "structure_from_the_learned_potential": {"cubic_cell_side_angstrom": 8.755, "positions_angstrom": {"B": [[8.102, 7.957, 4.515], [4.033, 0.934, 8.313], [4.86, 3.831, 7.487], [8.738, 1.984, 5.876], [7.178, 3.101, 7.39], [4.961, 1.488, 6.799], [6.316, 6.461, 1.329], [2.607, 1.814, 2.305], [0.448, 3.401, 4.943], [3.553, 6.484, 5.836], [7.495, 0.955, 5.221], [3.248, 2.188, 6.594], [4.507, 3.977, 3.781], [0.676, 4.595, 7.395], [0.776, 1.082, 3.3], [8.597, 2.024, 7.551], [0.026, 5.743, 0.638], [2.958, 4.651, 5.808], [0.404, 0.59, 4.955], [4.815, 0.337, 1.228], [0.448, 5.771, 3.138], [6.46, 0.103, 0.906], [0.933, 7.768, 5.507], [4.172, 5.07, 0.945], [6.618, 3.032, 0.269], [8.638, 4.123, 3.427], [4.826, 4.097, 2.122], [7.597, 5.652, 6.056], [2.877, 8.404, 3.486], [2.176, 5.641, 3.162], [7.603, 3.997, 1.224], [4.042, 1.95, 1.078], [3.797, 5.249, 2.873], [7.985, 0.79, 1.39], [3.928, 7.48, 1.214], [8.596, 4.987, 4.794], [7.171, 7.523, 6.782], [2.446, 2.335, 0.434], [7.766, 7.024, 3.144], [5.064, 6.767, 3.587], [8.476, 0.424, 8.186], [5.716, 0.323, 8.035], [2.036, 8.633, 6.365], [7.449, 7.816, 1.638], [0.185, 6.971, 1.862], [2.364, 6.261, 8.487], [2.986, 8.22, 7.96], [3.665, 2.422, 3.936], [0.385, 6.242, 5.608], [1.109, 4.359, 2.306], [5.018, 3.363, 0.625], [1.669, 3.161, 3.406], [1.231, 4.717, 5.842], [0.941, 3.276, 8.641], [2.43, 1.064, 7.591], [4.253, 1.131, 2.775], [5.169, 1.332, 4.189], [1.382, 1.977, 4.77], [6.005, 3.04, 5.209], [3.449, 6.878, 2.807], [2.532, 7.685, 5.041], [3.289, 0.391, 5.187], [4.927, 6.544, 7.861], [1.122, 1.515, 8.612], [0.375, 6.948, 7.133], [6.801, 4.823, 8.106], [1.358, 8.195, 1.415], [4.411, 8.174, 2.744], [2.186, 5.875, 4.954], [5.895, 5.523, 5.718], [7.081, 1.458, 8.532], [5.53, 7.998, 5.731], [7.392, 2.388, 3.201], [2.874, 4.328, 4.109], [6.202, 4.645, 3.182], [2.556, 3.853, 8.276]], "N": [[5.76, 4.349, 4.657], [4.919, 6.435, 0.646], [2.85, 1.853, 5.114], [8.25, 7.949, 7.581], [2.894, 5.034, 0.286], [6.333, 6.17, 2.918], [4.779, 0.535, 5.476], [7.867, 4.525, 7.129], [0.511, 0.446, 0.665], [1.882, 0.379, 2.589], [2.527, 7.602, 0.523], [0.386, 4.159, 1.008], [5.499, 5.203, 7.281], [0.899, 5.965, 8.106], [5.78, 2.806, 6.627], [6.998, 8.318, 5.473], [5.017, 6.676, 5.162], [8.328, 1.518, 2.609], [7.333, 3.77, 2.731], [7.23, 5.479, 0.606], [5.767, 7.725, 7.29], [3.486, 6.863, 7.348], [3.388, 3.674, 6.964], [6.57, 1.909, 4.363]]}}, "structure_relaxed_by_dft": {"cubic_cell_side_angstrom": 8.755, "positions_angstrom": {"B": [[7.997, 8.051, 4.416], [4.133, 0.946, 8.342], [4.816, 3.835, 7.504], [8.726, 1.972, 5.882], [7.183, 3.149, 7.389], [5.194, 1.393, 6.914], [6.309, 6.435, 1.358], [2.526, 1.826, 2.274], [0.44, 3.402, 4.958], [3.565, 6.449, 5.827], [7.481, 0.934, 5.191], [3.017, 2.257, 6.559], [4.508, 3.955, 3.83], [0.695, 4.622, 7.387], [0.801, 1.159, 3.257], [8.641, 2.027, 7.567], [0.035, 5.752, 0.652], [2.97, 4.683, 5.791], [0.367, 0.546, 4.933], [4.844, 0.435, 1.231], [0.398, 5.776, 3.262], [6.489, 0.263, 0.865], [0.98, 7.803, 5.541], [4.173, 5.077, 0.906], [6.635, 3.076, 0.25], [8.631, 4.123, 3.407], [4.765, 4.048, 2.085], [7.603, 5.655, 6.069], [2.936, 8.474, 3.481], [2.15, 5.64, 3.141], [7.612, 3.968, 1.233], [4.039, 2.033, 1.093], [3.805, 5.279, 2.868], [8.025, 0.737, 1.372], [3.924, 7.436, 1.235], [8.549, 4.976, 4.783], [7.176, 7.457, 6.758], [2.433, 2.342, 0.485], [7.729, 6.978, 3.098], [5.048, 6.727, 3.594], [8.515, 0.42, 8.152], [5.791, 0.26, 8.043], [2.141, 8.563, 6.439], [7.374, 7.794, 1.554], [0.234, 6.94, 1.891], [2.366, 6.271, 8.478], [3.074, 8.252, 8.027], [3.479, 2.539, 3.893], [0.403, 6.256, 5.492], [1.086, 4.444, 2.312], [5.015, 3.458, 0.547], [1.628, 3.102, 3.406], [1.224, 4.749, 5.822], [0.966, 3.281, 8.685], [2.529, 1.081, 7.643], [4.211, 1.133, 2.855], [5.205, 1.246, 4.192], [1.333, 1.929, 4.792], [6.027, 3.031, 5.245], [3.454, 6.894, 2.849], [2.554, 7.67, 4.997], [3.313, 0.396, 5.217], [4.941, 6.525, 7.859], [1.14, 1.521, 8.659], [0.354, 6.95, 7.111], [6.799, 4.761, 8.132], [1.382, 8.164, 1.433], [4.437, 8.174, 2.681], [2.17, 5.902, 4.934], [5.893, 5.522, 5.733], [7.119, 1.492, 8.531], [5.525, 7.979, 5.744], [7.354, 2.344, 3.158], [2.879, 4.312, 4.091], [6.216, 4.605, 3.23], [2.53, 3.877, 8.262]], "N": [[5.762, 4.324, 4.685], [4.915, 6.428, 0.644], [2.83, 1.848, 5.116], [8.224, 7.947, 7.566], [2.885, 5.044, 0.271], [6.304, 6.092, 2.939], [4.791, 0.563, 5.519], [7.879, 4.538, 7.132], [0.534, 0.388, 0.647], [1.884, 0.396, 2.584], [2.561, 7.604, 0.544], [0.387, 4.172, 1.019], [5.485, 5.193, 7.258], [0.889, 5.988, 8.098], [5.756, 2.796, 6.643], [6.971, 8.288, 5.436], [5.002, 6.676, 5.168], [8.32, 1.504, 2.573], [7.324, 3.74, 2.737], [7.235, 5.466, 0.626], [5.779, 7.681, 7.293], [3.461, 6.88, 7.342], [3.342, 3.663, 6.934], [6.545, 1.897, 4.354]]}}, "run_times": ["melt and quenches on learned NEPs in LAMMPS, and an anneal on PET-MAD-S 1.6, 6 runs (100 atoms): 6,436 to 6,781 s each on 4 vCPUs (AMD EPYC).", "r²SCAN+rVV10 relaxation in VASP, 6 runs (100 atoms): 349 to 625 s each on 16 vCPUs (AMD EPYC, Intel Xeon).", "r²SCAN response to a field in VASP, 4 runs (100 atoms): 774 to 1,038 s each on 16 vCPUs (AMD EPYC).", "r²SCAN+rVV10 force constants in VASP, with no result: 182 s on 16 vCPUs (Intel Xeon).", "r²SCAN+rVV10 elastic constants in VASP, 6 runs (100 atoms): 401 to 1,115 s each on 16 vCPUs (AMD EPYC, Intel Xeon).", "HSE06 levels in VASP, 4 runs (100 atoms): 42 to 68 s each on 16 vCPUs (AMD EPYC, Intel Xeon).", "r²SCAN optical spectrum in VASP, 4 runs (100 atoms): 222 to 319 s each on 16 vCPUs (AMD EPYC).", "r²SCAN+rVV10 force constants in VASP, 3 runs (100 atoms): 353 to 683 s each on 16 vCPUs (AMD EPYC, Intel Xeon)."]}